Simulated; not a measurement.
{"formula": "Pt4Cu3Ga", "space_group": "P4/mmm", "property": "electric field gradients and quadrupole couplings", "method": {"name": "r²SCAN", "program": "dft", "known_error": "These runs use's own PAW data, which differ from the ground state's."}, "notes": ["The gradients are for atoms at rest. Vzz is the tensor's principal value of largest size. A coupling is the size of eQVzz/h, for the isotope's tabulated quadrupole moment Q (Stone, IAEA, INDC(NDS)-0833, 2021). A site's number counts its element's sites in the structure's order.", "Spin–orbit coupling is left out, which can move the gradients at and beside Pt. In our tests it moved some heavy elements' by next to nothing, and Bi's in Bi₂Se₃ by over half.", "We haven't compared a gradient at Pt with measurement, so the known error doesn't cover it."], "caution": "Some of these results are doubtful; see the notes after them.", "values": {"sites": {"Pt": {"Vzz_1e21_V_per_m2": 5.25, "asymmetry": 0.75, "Vzz_axis": "at right angles to c"}, "Cu1": {"Vzz_1e21_V_per_m2": 0.0}, "Cu2": {"Vzz_1e21_V_per_m2": -1.54, "asymmetry": 0.0, "isotope": "63Cu", "quadrupole_coupling_size_MHz": 8.17, "highest_NQR_line_MHz": 4.08}, "Cu3": {"Vzz_1e21_V_per_m2": 1.51, "asymmetry": 0.0, "isotope": "63Cu", "quadrupole_coupling_size_MHz": 8.05, "highest_NQR_line_MHz": 4.03}, "Ga": {"Vzz_1e21_V_per_m2": 0.07, "asymmetry": 0.0, "isotope": "69Ga", "quadrupole_coupling_size_MHz": 0.296, "highest_NQR_line_MHz": 0.148}}}, "structure": {"cell": {"a": 4.259, "c": 5.999}, "sites": [["Pt", "4i", 0, 0.5, 0.2507], ["Cu", "1a", 0, 0, 0], ["Cu", "1b", 0, 0, 0.5], ["Cu", "1c", 0.5, 0.5, 0], ["Ga", "1d", 0.5, 0.5, 0.5]], "relaxed_in": "r²SCAN", "starting_structure": "a calculated one from the Alexandria database"}, "ground_state": {"method": "r²SCAN", "program": "dft", "energy_above_hull_meV_per_atom": 13, "magnetic_order": "none"}, "notes_on_the_results": {"notes": ["By Löwdin's projections in the DFT code, Pt's d orbitals hold 9.17 electrons, and dxy + dx²−y² − (dxz + dyz)/2 − dz² is +0.05, with z along the axis of Vzz. These counts move charge from anions to cations, so they compare only between sites with like neighbours, and to about 0.03 electron. A positive imbalance makes Vzz more positive, but uneven p orbitals, which aren't counted, often outweigh it.", "At Cu1, Vzz is under 0.005 in size, and is counted as zero.", "The gradient at Pt is what is left of large parts that cancel.", "At Cu2, Cu3 and Ga, a coarser mesh of k-points may change the gradient by up to a quarter, or by 0.04 × 10²¹ V/m² where it is small.", "The remaining notes are on the crystal's structure and ground state.", "Another structure of this formula, one built by analogy with a form of Pt₄Cu₃Al, in space group I4/mmm, lies 13 meV per atom below the crystal."]}, "run_times": {"this_property": ["r²SCAN single point with electric field gradients (8 atoms, 3,528 k-points): 72 s on 4 vCPUs (Intel Xeon).", "r²SCAN single point with electric field gradients on a coarser k-mesh as a check (8 atoms, 1,694 k-points): 60 s on 4 vCPUs (Intel Xeon).", "r²SCAN single point (8 atoms, 768 k-points): 35 s on 4 vCPUs (AMD EPYC).", "Together these used 11 vCPU-minutes."]}}